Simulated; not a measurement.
{"formula": "C9H4OF4", "space_group": "P1", "property": "orbital make-up of the electronic states", "method": {"name": "r²SCAN+rVV10, with Löwdin's projections of the states", "program": "our DFT code", "known_error": "In our tests on 61 crystals, our DFT code and VASP agreed within 0.05 eV on a centre and 1 point on a share nine times in ten, but another choice of orbitals often changes a share by 10 to 60% of itself, and typically moves a centre by 0.1 eV, or by 0.3 for an early metal's d and 0.7 for a metal's p."}, "notes": ["Our DFT code projects the states on free atoms' orbitals, made orthogonal by Löwdin's method, and our own script averages over energy, so counts and shares are approximate.", "A shell's centre is the mean energy of the middle 80% of its filled states, over all its element's atoms, and its marks are the means around their 10% and 90% points. Its count includes its share of the bonds, so a formally empty shell has one too.", "What a shell has below the lowest energy that is counted, as in the 2s bands of N, O and F, is left out, so its count can be short.", "Energies are from the valence-band top, and states are counted down to −12 eV. A shell may have gaps between its marks, so its centre is a mean and needn't be a level. Weight in a distant band can pull a mark far out, and the centre too.", "The shares of the highest filled and the lowest empty state are means over any states that are degenerate with them. Those within 0.3 eV can differ, since a flatter band nearby can outweigh that state.", "The rest of the states lies in shells that aren't named, such as most elements' outer s, or in no orbital, as between the atoms.", "The remaining notes are on the crystal's structure and ground state.", "In a crystal of molecules, the gap in r²SCAN+rVV10 was typically 35 to 45% narrower than by G₀W₀ in our tests."], "values": {"filled_shells": {"C 2p": {"electrons_per_atom": 2.5, "centre_eV": -5.14, "lower_mark_eV": -9.8, "upper_mark_eV": -0.7}, "H 1s": {"electrons_per_atom": 0.7, "centre_eV": -5.75, "lower_mark_eV": -9.4, "upper_mark_eV": -2.4}, "O 2p": {"electrons_per_atom": 4.2, "centre_eV": -4.3, "lower_mark_eV": -7.9, "upper_mark_eV": -1.2}, "F 2p": {"electrons_per_atom": 5.2, "centre_eV": -6.23, "lower_mark_eV": -9.5, "upper_mark_eV": -3.5}}, "shares_within_0.3_eV_of_the_valence_band_top_percent": {"C 2p": 79, "F 2p": 10, "O 2p": 9, "H 1s": 1, "the rest": 1}, "shares_within_0.3_eV_of_the_conduction_band_bottom_percent": {"C 2p": 90, "F 2p": 3, "O 2p": 2, "H 1s": 1, "the rest": 4}, "shares_of_the_highest_filled_state_percent": {"C 2p": 83, "O 2p": 8, "F 2p": 6, "H 1s": 1, "the rest": 1}, "shares_of_the_lowest_empty_state_percent": {"C 2p": 89, "F 2p": 3, "O 2p": 2, "H 1s": 1, "the rest": 5}}, "structure": {"cell": {"a": 3.805, "b": 6.165, "c": 8.164, "alpha": 104.58, "beta": 91.89, "gamma": 91.63}, "sites": [["C", "1a", 0, 0, 0], ["C", "1a", 0.0043, 0.955, 0.7022], ["C", "1a", 0.0075, 0.339, 0.2278], ["C", "1a", 0.1918, 0.8995, 0.1078], ["C", "1a", 0.2, 0.2396, 0.3367], ["C", "1a", 0.2857, 0.0157, 0.2721], ["C", "1a", 0.3152, 0.3607, 0.501], ["C", "1a", 0.4237, 0.4636, 0.6399], ["C", "1a", 0.91, 0.2226, 0.0639], ["H", "1a", 0.2893, 0.9812, 0.7106], ["H", "1a", 0.5225, 0.5581, 0.7615], ["H", "1a", 0.9266, 0.8214, 0.5911], ["H", "1a", 0.8777, 0.1099, 0.6978], ["O", "1a", 0.8927, 0.8748, 0.8452], ["F", "1a", 0.2936, 0.6897, 0.0495], ["F", "1a", 0.4729, 0.9135, 0.3693], ["F", "1a", 0.7155, 0.3226, 0.9669], ["F", "1a", 0.9071, 0.5489, 0.2838]], "relaxed_in": "r²SCAN+rVV10", "starting_structure": "a measured one from the Crystallography Open Database"}, "ground_state": {"method": "r²SCAN+rVV10", "program": "our DFT code", "energy_above_hull_meV_per_atom": 479, "magnetic_order": "none"}, "notes_on_the_results": {"notes": ["The remaining notes are on the crystal's structure and ground state.", "Its volume ends 7% smaller than in the measured structure from which it began. The calculation leaves out thermal and zero-point expansion."]}, "run_times": {"this_property": ["Our DFT code, r²SCAN+rVV10 single point with density of states (18 atoms, 140 k-points, 1,050-point k-mesh for the density of states): 55 s on 16 vCPUs (AMD EPYC)."]}}